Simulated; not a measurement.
{"formula": "Er2Mn2O7", "space_group": "Fd-3m", "property": "band gap and magnetic moments under pressure", "method": {"name": "r²SCAN+U (U = 1.7 eV on Mn), from cells of slightly less and more volume with the shape and atoms relaxed, at 0 K", "program": "our DFT code", "known_error": "In our tests of r²SCAN on nine mostly stiff crystals without moments, the gap's dE/d ln V was on average 1.0 eV from the measured one and its dE/dP 7 meV per GPa, though a soft crystal's error per GPa can be many times that, and those tests say nothing of a magnet's slopes; none of those tests used our PAW files with 4f in the core."}, "notes": ["With 4f held in the core, the band edges are those of the other electrons, and the real crystal may have a 4f level between them.", "The remaining notes are on the crystal's structure and ground state.", "Er is calculated as trivalent, with its 4f electrons held in the core, so their moment and levels are left out. Its PAW file is pslibrary's, regenerated with an added f projector that was set by agreement with VASP.", "In our tests on oxides, the gap in r²SCAN with a U missed measured ones by 0.5 eV on average, and was about as often too wide as too narrow.", "r²SCAN+U can choose the wrong magnetic order, or give one to a crystal that really has none."], "values": {"gap_slope_with_pressure_meV_per_GPa": 26.1, "gap_slope_with_log_volume_eV": -5.61, "least_direct_gap_slope_with_log_volume_eV": -6.2, "log_moment_slope_with_log_volume": 0.61, "hydrostatic_bulk_modulus_GPa": 215}, "structure": {"origin_choice": 2, "cell": {"a": 9.847}, "sites": [["Er", "16c", 0, 0, 0], ["Mn", "16d", 0.5, 0.5, 0.5], ["O", "8a", 0.125, 0.125, 0.125], ["O", "48f", 0.4202, 0.125, 0.125]], "relaxed_in": "r²SCAN+U (U = 1.7 eV on Mn)", "starting_structure": "a measured one from the Crystallography Open Database"}, "ground_state": {"method": "r²SCAN+U", "program": "our DFT code", "energy_above_hull_meV_per_atom": 0, "band_gap_eV": 1.74, "magnetic_order_without_4f_moments": "ferromagnetic"}, "notes_on_the_results": {"notes": ["With 2% less and more volume (steps of 0.02 in ln V), and the shape and atoms relaxed, in the same magnetic order, the pressure changes by +4.49 and −4.10 GPa, which is a bulk modulus of 215 GPa.", "The r²SCAN+U gap changes by +113 meV when squeezed and by −111 meV when stretched, so dE/d ln V is −5.61 eV and dE/dP is 26.1 meV per GPa.", "The least direct gap changes by +124 meV when squeezed and by −124 meV when stretched, so its dE/d ln V is −6.20 eV and its dE/dP is 28.9 meV per GPa.", "The integral of the spin density's size, which is 0.62 μB per atom, changes by −1.15% when squeezed and by +1.29% when stretched, so d ln m/d ln V is 0.61. The net moment doesn't change."]}, "run_times": {"this_property": ["Our DFT code, r²SCAN+U relaxation in a fixed cell, 3 runs (22 atoms, 6×6×6 k-mesh, spin-polarised): from 11 s (1 step) to 18 s (3 steps) on 16 vCPUs (AMD EPYC), summing to 46 s.", "Our DFT code, r²SCAN+U single point with band energies, 3 runs (22 atoms, 6×6×6 k-mesh, spin-polarised): from 13 s (bands at 8 k-points) to 17 s (bands at 22 k-points) on 16 vCPUs, summing to 47 s.", "Together these used 25 vCPU-minutes."]}}